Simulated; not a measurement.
{"series": "Ions by the loss of X from Pt(O)X, in the gas", "what_changes": "the ligand X", "about": "These values are gathered from the members' own records, and the series may have further members that aren't given here. A pair of members is compared in the methods that have both. The methods disagree on it if two put it in opposite orders, each by more than any stated margin, and it's otherwise too close to tell if one is within that margin. Signs are counted likewise. A percentage is null where the mean size is within the margin. Agreement between methods doesn't show that they're right.", "quantities": [{"quantity": "the threshold at 0 K of dissociative attachment, with the electron on what is lost, in eV", "methods_and_checks": ["A threshold is the least energy that an electron has to bring for the parts at rest, with no barrier or resonance calculated, and a negative one means that the step gives out energy. Single points in PySCF, in a triple-zeta basis with diffuse functions (quadruple zeta for CCSD(T)), on ωB97X-D3(BJ) structures, with a shared spin–orbit shift and, unless the value is vertical, zero-point energy. A member may never have been made. Each ion has the lowest form that any start reached. Other isomers weren't searched for, and may lie lower. Thresholds of attachment aren't checked against measurements."], "members": [{"member": "e⁻ + PtOF → PtO + F⁻ (X = F)", "note": "The methods disagree on the spin of PtOF: the doublet is lower in r²SCAN-D4, by up to 0.22 eV. The relaxed PtOF is taken as the quartet in every method.", "ωB97M-V": 0.7, "PBE0-D3(BJ)": 0.68, "r²SCAN-D4": 0.62, "B2GP-PLYP-D3(BJ)": 0.33, "CCSD(T)": 0.42}, {"member": "e⁻ + PtOCl → PtO + Cl⁻ (X = Cl)", "note": "The methods disagree on the spin of PtOCl: the quartet is lower in ωB97M-V, by up to 0.03 eV. The relaxed PtOCl is taken as the doublet in every method. In ωB97M-V, PtOCl is a mixture of spins (⟨S²⟩ is 0.93, against 0.75 for a pure doublet), and no energy is corrected for that.", "ωB97M-V": -0.25, "PBE0-D3(BJ)": -0.14, "r²SCAN-D4": -0.05, "B2GP-PLYP-D3(BJ)": -0.46, "CCSD(T)": -0.22}, {"member": "e⁻ + PtOBr → PtO + Br⁻ (X = Br)", "note": "The methods disagree on the spin of PtOBr: the quartet is lower in ωB97M-V, by up to 0.02 eV. The relaxed PtOBr is taken as the doublet in every method. In ωB97M-V, PtOBr is a mixture of spins (⟨S²⟩ is 0.93, against 0.75 for a pure doublet), and no energy is corrected for that.", "ωB97M-V": -0.48, "PBE0-D3(BJ)": -0.37, "r²SCAN-D4": -0.29, "B2GP-PLYP-D3(BJ)": -0.63, "CCSD(T)": -0.47}, {"member": "e⁻ + PtO(OH) → PtO + OH⁻ (X = OH, hydroxo)", "note": "In the reference determinant of CCSD(T), PtO(OH) is a mixture of spins (⟨S²⟩ is 0.99, against 0.75 for a pure doublet), which makes CCSD(T) and B2GP-PLYP-D3(BJ) less sure.", "ωB97M-V": 1.66, "PBE0-D3(BJ)": 1.77, "r²SCAN-D4": 1.92, "B2GP-PLYP-D3(BJ)": 1.43, "CCSD(T)": 1.69}], "agreement": {"margin": 0.05, "all methods": {"on_each_member's_sign": {"agree": 3, "disagree": 0, "too_close_to_tell": 1}, "on_each_pair's_order": {"agree": 6, "disagree": 0}}, "PBE0-D3(BJ) against ωB97M-V": {"on_each_member's_sign": {"agree": 4, "disagree": 0}, "on_each_pair's_order": {"agree": 6, "disagree": 0}, "mean_difference": 0.0775, "mean_absolute_difference_as_percent_of_the_mean_size": 11.3, "mean_absolute_difference_in_changes_between_members_as_percent_of_their_mean_size": 5.3}, "r²SCAN-D4 against ωB97M-V": {"on_each_member's_sign": {"agree": 3, "disagree": 0, "too_close_to_tell": 1}, "on_each_pair's_order": {"agree": 6, "disagree": 0}, "mean_difference": 0.143, "mean_absolute_difference_as_percent_of_the_mean_size": 23.6, "mean_absolute_difference_in_changes_between_members_as_percent_of_their_mean_size": 14.0}, "B2GP-PLYP-D3(BJ) against ωB97M-V": {"on_each_member's_sign": {"agree": 4, "disagree": 0}, "on_each_pair's_order": {"agree": 6, "disagree": 0}, "mean_difference": -0.24, "mean_absolute_difference_as_percent_of_the_mean_size": 31.1, "mean_absolute_difference_in_changes_between_members_as_percent_of_their_mean_size": 9.2}, "CCSD(T) against ωB97M-V": {"on_each_member's_sign": {"agree": 4, "disagree": 0}, "on_each_pair's_order": {"agree": 6, "disagree": 0}, "mean_difference": -0.0525, "mean_absolute_difference_as_percent_of_the_mean_size": 11.3, "mean_absolute_difference_in_changes_between_members_as_percent_of_their_mean_size": 12.9}}}, {"quantity": "the threshold at 0 K of dissociative ionisation, in eV", "methods_and_checks": ["A threshold is the least energy that an electron has to bring for the parts at rest, with no barrier or resonance calculated, and a negative one means that the step gives out energy. Single points in PySCF, in a triple-zeta basis with diffuse functions (quadruple zeta for CCSD(T)), on ωB97X-D3(BJ) structures, with a shared spin–orbit shift and, unless the value is vertical, zero-point energy. A member may never have been made. Each ion has the lowest form that any start reached. Other isomers weren't searched for, and may lie lower. The check that follows covers only the members that are marked as within it. On 16 measured thresholds of dissociative ionisation (of halomethanes, three hydrides and three carbonyls), ωB97M-V is off by a mean of 0.25 eV (2.1%), which passes the limit of 3% that was set beforehand, as do its trends."], "members": [{"member": "e⁻ + PtOF → PtO⁺ + F + 2 e⁻ (X = F)", "note": "The methods disagree on the spin of PtOF: the doublet is lower in r²SCAN-D4, by up to 0.22 eV. The relaxed PtOF is taken as the quartet in every method.", "ωB97M-V": 13.66, "PBE0-D3(BJ)": 13.69, "r²SCAN-D4": 13.97, "B2GP-PLYP-D3(BJ)": 13.8, "CCSD(T)": 13.7}, {"member": "e⁻ + PtOCl → PtO⁺ + Cl + 2 e⁻ (X = Cl)", "note": "The methods disagree on the spin of PtOCl: the quartet is lower in ωB97M-V, by up to 0.03 eV. The relaxed PtOCl is taken as the doublet in every method. In ωB97M-V, PtOCl is a mixture of spins (⟨S²⟩ is 0.93, against 0.75 for a pure doublet), and no energy is corrected for that.", "ωB97M-V": 12.97, "PBE0-D3(BJ)": 13.17, "r²SCAN-D4": 13.59, "B2GP-PLYP-D3(BJ)": 13.17, "CCSD(T)": 13.23}, {"member": "e⁻ + PtOBr → PtO⁺ + Br + 2 e⁻ (X = Br)", "note": "The methods disagree on the spin of PtOBr: the quartet is lower in ωB97M-V, by up to 0.02 eV. The relaxed PtOBr is taken as the doublet in every method. In ωB97M-V, PtOBr is a mixture of spins (⟨S²⟩ is 0.93, against 0.75 for a pure doublet), and no energy is corrected for that.", "ωB97M-V": 12.38, "PBE0-D3(BJ)": 12.68, "r²SCAN-D4": 13.1, "B2GP-PLYP-D3(BJ)": 12.73, "CCSD(T)": 12.72}, {"member": "e⁻ + PtO(OH) → PtO⁺ + OH + 2 e⁻ (X = OH, hydroxo)", "note": "ωB97M-V is 0.40 eV from CCSD(T) for this value, so the main value is unsure. In the reference determinant of CCSD(T), PtO(OH) is a mixture of spins (⟨S²⟩ is 0.99, against 0.75 for a pure doublet), which makes CCSD(T) and B2GP-PLYP-D3(BJ) less sure.", "ωB97M-V": 13.0, "PBE0-D3(BJ)": 13.14, "r²SCAN-D4": 13.6, "B2GP-PLYP-D3(BJ)": 13.3, "CCSD(T)": 13.4}], "agreement": {"margin": 0.05, "all methods": {"on_each_member's_sign": {"agree": 4, "disagree": 0}, "on_each_pair's_order": {"agree": 5, "disagree": 0, "too_close_to_tell": 1}}, "PBE0-D3(BJ) against ωB97M-V": {"on_each_member's_sign": {"agree": 4, "disagree": 0}, "on_each_pair's_order": {"agree": 5, "disagree": 0, "too_close_to_tell": 1}, "mean_difference": 0.167, "mean_absolute_difference_as_percent_of_the_mean_size": 1.3, "mean_absolute_difference_in_changes_between_members_as_percent_of_their_mean_size": 22.5}, "r²SCAN-D4 against ωB97M-V": {"on_each_member's_sign": {"agree": 4, "disagree": 0}, "on_each_pair's_order": {"agree": 5, "disagree": 0, "too_close_to_tell": 1}, "mean_difference": 0.562, "mean_absolute_difference_as_percent_of_the_mean_size": 4.3, "mean_absolute_difference_in_changes_between_members_as_percent_of_their_mean_size": 32.3}, "B2GP-PLYP-D3(BJ) against ωB97M-V": {"on_each_member's_sign": {"agree": 4, "disagree": 0}, "on_each_pair's_order": {"agree": 5, "disagree": 0, "too_close_to_tell": 1}, "mean_difference": 0.248, "mean_absolute_difference_as_percent_of_the_mean_size": 1.9, "mean_absolute_difference_in_changes_between_members_as_percent_of_their_mean_size": 18.9}, "CCSD(T) against ωB97M-V": {"on_each_member's_sign": {"agree": 4, "disagree": 0}, "on_each_pair's_order": {"agree": 5, "disagree": 0, "too_close_to_tell": 1}, "mean_difference": 0.26, "mean_absolute_difference_as_percent_of_the_mean_size": 2.0, "mean_absolute_difference_in_changes_between_members_as_percent_of_their_mean_size": 30.0}}}, {"quantity": "the threshold at 0 K of dissociative attachment, with the electron on what remains, in eV", "methods_and_checks": ["A threshold is the least energy that an electron has to bring for the parts at rest, with no barrier or resonance calculated, and a negative one means that the step gives out energy. Single points in PySCF, in a triple-zeta basis with diffuse functions (quadruple zeta for CCSD(T)), on ωB97X-D3(BJ) structures, with a shared spin–orbit shift and, unless the value is vertical, zero-point energy. A member may never have been made. Each ion has the lowest form that any start reached. Other isomers weren't searched for, and may lie lower. Thresholds of attachment aren't checked against measurements."], "members": [{"member": "e⁻ + PtOF → PtO⁻ + F (X = F)", "note": "The methods disagree on the spin of PtOF: the doublet is lower in r²SCAN-D4, by up to 0.22 eV. The relaxed PtOF is taken as the quartet in every method. ωB97M-V is 0.36 eV from CCSD(T) for this value, so the main value is unsure.", "ωB97M-V": 1.93, "PBE0-D3(BJ)": 1.82, "r²SCAN-D4": 1.83, "B2GP-PLYP-D3(BJ)": 1.64, "CCSD(T)": 1.57}, {"member": "e⁻ + PtOCl → PtO⁻ + Cl (X = Cl)", "note": "The methods disagree on the spin of PtOCl: the quartet is lower in ωB97M-V, by up to 0.03 eV. The relaxed PtOCl is taken as the doublet in every method. In ωB97M-V, PtOCl is a mixture of spins (⟨S²⟩ is 0.93, against 0.75 for a pure doublet), and no energy is corrected for that.", "ωB97M-V": 1.23, "PBE0-D3(BJ)": 1.3, "r²SCAN-D4": 1.44, "B2GP-PLYP-D3(BJ)": 1.01, "CCSD(T)": 1.1}, {"member": "e⁻ + PtOBr → PtO⁻ + Br (X = Br)", "note": "The methods disagree on the spin of PtOBr: the quartet is lower in ωB97M-V, by up to 0.02 eV. The relaxed PtOBr is taken as the doublet in every method. In ωB97M-V, PtOBr is a mixture of spins (⟨S²⟩ is 0.93, against 0.75 for a pure doublet), and no energy is corrected for that.", "ωB97M-V": 0.64, "PBE0-D3(BJ)": 0.82, "r²SCAN-D4": 0.96, "B2GP-PLYP-D3(BJ)": 0.56, "CCSD(T)": 0.59}, {"member": "e⁻ + PtO(OH) → PtO⁻ + OH (X = OH, hydroxo)", "note": "In the reference determinant of CCSD(T), PtO(OH) is a mixture of spins (⟨S²⟩ is 0.99, against 0.75 for a pure doublet), which makes CCSD(T) and B2GP-PLYP-D3(BJ) less sure.", "ωB97M-V": 1.26, "PBE0-D3(BJ)": 1.27, "r²SCAN-D4": 1.46, "B2GP-PLYP-D3(BJ)": 1.13, "CCSD(T)": 1.27}], "agreement": {"margin": 0.05, "all methods": {"on_each_member's_sign": {"agree": 4, "disagree": 0}, "on_each_pair's_order": {"agree": 5, "disagree": 0, "too_close_to_tell": 1}}, "PBE0-D3(BJ) against ωB97M-V": {"on_each_member's_sign": {"agree": 4, "disagree": 0}, "on_each_pair's_order": {"agree": 5, "disagree": 0, "too_close_to_tell": 1}, "mean_difference": 0.0375, "mean_absolute_difference_as_percent_of_the_mean_size": 7.3, "mean_absolute_difference_in_changes_between_members_as_percent_of_their_mean_size": 23.8}, "r²SCAN-D4 against ωB97M-V": {"on_each_member's_sign": {"agree": 4, "disagree": 0}, "on_each_pair's_order": {"agree": 5, "disagree": 0, "too_close_to_tell": 1}, "mean_difference": 0.158, "mean_absolute_difference_as_percent_of_the_mean_size": 16.4, "mean_absolute_difference_in_changes_between_members_as_percent_of_their_mean_size": 32.6}, "B2GP-PLYP-D3(BJ) against ωB97M-V": {"on_each_member's_sign": {"agree": 4, "disagree": 0}, "on_each_pair's_order": {"agree": 5, "disagree": 0, "too_close_to_tell": 1}, "mean_difference": -0.18, "mean_absolute_difference_as_percent_of_the_mean_size": 14.2, "mean_absolute_difference_in_changes_between_members_as_percent_of_their_mean_size": 18.5}, "CCSD(T) against ωB97M-V": {"on_each_member's_sign": {"agree": 4, "disagree": 0}, "on_each_pair's_order": {"agree": 5, "disagree": 0, "too_close_to_tell": 1}, "mean_difference": -0.132, "mean_absolute_difference_as_percent_of_the_mean_size": 10.9, "mean_absolute_difference_in_changes_between_members_as_percent_of_their_mean_size": 30.5}}}]}